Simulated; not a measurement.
{"formula": "PuBr2", "space_group": "P-3m1", "property": "Bader charges", "method": {"name": "r²SCAN+rVV10, with Bader's analysis of the density", "program": "our DFT code", "known_error": "In our tests on over 100 crystals, our DFT code's and VASP's mean charges of an element differed by 0.01 e in the median, and by about 0.3 e at most, in perchlorates, where our DFT code's match a calculation with all the electrons."}, "notes": ["A Bader charge is not an oxidation state: in a salt it's usually smaller, and in an alloy it also counts how the atoms share the space.", "Our own script averages the atoms' charges, and gives any maximum of the density on a bond between two like atoms of a non-metal or metalloid to those atoms.", "Electrons between the atoms, as in an electride, count as an atom's unless the density has a maximum there.", "The values leave out spin–orbit coupling.", "The remaining notes are on the crystal's structure and ground state.", "A partly filled 5f shell has several states in r²SCAN, and a calculation can end in one that is up to 0.1 eV per atom above the lowest, with another gap and another ranking of the magnetic orders. In our tests, r²SCAN's volumes for metals with moments on plutonium ran from 6% too small to 10% too large. In our tests, r²SCAN put plutonium's dihalides, Pu₂Cl₅ and Pu₂Br₅ 50 to 150 meV per atom below mixtures of the metal and the trihalide. That is doubtful, since a study of the phase diagram of Pu and PuCl₃ found no lower chloride (Los Alamos report LADC-5728).", "The ground state's moments on plutonium are the spins alone, without the orbital moments that spin–orbit coupling brings. The real moments on plutonium, and their order, may be quite different, and in many such metals they vanish.", "DFT can miss strong correlation in the 5f bands of plutonium, so the real states at the Fermi level may be quite different.", "Without a U, r²SCAN+rVV10 can turn an insulating oxide or halide with moments into a metal.", "r²SCAN+rVV10 can give a metal moments that are too large, or that the real one lacks, and can choose the wrong order."], "caution": "The crystal's structure or ground state is in some doubt; see the notes after the results.", "structure": {"cell": {"a": 3.907, "c": 6.898}, "sites": [["Pu", "1a", 0, 0, 0], ["Br", "2d", "1/3", "2/3", 0.2762]], "relaxed_in": "r²SCAN+rVV10", "starting_structure": "a calculated one from the Alexandria database"}, "values": {"mean_charges_e": {"Pu": 1.42, "Br": -0.71}, "mean_basin_volumes_Å3": {"Pu": 23.2, "Br": 34.0}}, "ground_state": {"method": "r²SCAN+rVV10", "program": "our DFT code", "energy_above_hull_meV_per_atom": 37, "magnetic_order": "ferromagnetic", "kind_of_order_is_decided_in_this_method": false}, "notes_on_the_results": {"notes": ["The remaining notes are on the crystal's structure and ground state.", "The magnetic order is undecided, since the lowest states are too close to rank with confidence.", "Spin–orbit coupling takes the ground state's density of states at the Fermi level from 0.41 to 0.17 per eV per atom."]}, "run_times": {"this_property": ["Our DFT code, r²SCAN+rVV10 single point with Bader charges (3 atoms, 2,890 k-points, spin-polarised): 35 s on 16 vCPUs (Intel Xeon)."]}}